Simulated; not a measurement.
{"formula": "Ce2GeCl2", "space_group": "P-3m1", "property": "Bader charges", "method": {"name": "r²SCAN+rVV10, with Bader's analysis of the density", "program": "our DFT code", "known_error": "In our tests on over 100 crystals, our DFT code's and VASP's mean charges of an element differed by 0.01 e in the median, and by about 0.3 e at most, in perchlorates, where our DFT code's match a calculation with all the electrons."}, "notes": ["A Bader charge is not an oxidation state: in a salt it's usually smaller, and in an alloy it also counts how the atoms share the space.", "Our own script averages the atoms' charges, and gives any maximum of the density on a bond between two like atoms of a non-metal or metalloid to those atoms.", "The remaining notes are on the crystal's structure and ground state.", "r²SCAN leaves the 4f electron of trivalent Ce at the Fermi level, which can make an insulator a metal. A partly filled 4f shell has several states in r²SCAN, and a calculation can end in one that is up to 0.1 eV per atom above the lowest.", "Beside the open 4f shell of trivalent Ce, Eu or Yb, the gap in r²SCAN+rVV10 usually opens at the 4f levels, and was 4 to 8 times too narrow in our tests on five oxides.", "r²SCAN+rVV10 can choose the wrong magnetic order, or give one to a crystal that really has none."], "caution": "Some of these results are doubtful; see the notes after them.", "structure": {"cell": {"a": 4.352, "c": 8.748}, "sites": [["Ce", "2d", "1/3", "2/3", 0.1932], ["Ge", "1a", 0, 0, 0], ["Cl", "2d", "1/3", "2/3", 0.6379]], "relaxed_in": "r²SCAN+rVV10", "starting_structure": "a calculated one, made by putting other elements into a structure from the Materials Project or the Crystallography Open Database and relaxing it with the learned potential PET-OMat"}, "values": {"mean_charges_e": null}, "ground_state": {"method": "r²SCAN+rVV10", "program": "our DFT code", "energy_above_hull_meV_per_atom": 0, "magnetic_order": "ferromagnetic", "kind_of_order_is_decided_in_this_method": false}, "notes_on_the_results": {"notes": ["A run for this analysis departs from the ground state's: a moment differs by 2.00 μB. So one of the two isn't converged, or they are in different states. For that reason its figures, which follow, don't count as the crystal's values.", "Bader charges, in e, as each element's mean: Ce +1.69, Ge −1.82 and Cl −0.78.", "The atoms' regions have mean volumes, in Å³, of: Ce 22.5, Ge 35.5 and Cl 31.0.", "The remaining notes are on the crystal's structure and ground state.", "The magnetic order is undecided, since the states that were compared may fill their orbitals differently."]}, "run_times": {"this_property": ["Our DFT code, r²SCAN+rVV10 single point with Bader charges (5 atoms, 864 k-points, spin-polarised): 49 s on 16 vCPUs (Intel Xeon)."]}}